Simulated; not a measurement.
{"formula": "Zn3SbBr3", "space_group": "Pm", "property": "band gap", "method": {"name": "HSE06, without phonons or spin–orbit coupling, but for the values that name the coupling", "program": "dft", "known_error": "In our tests on 31 oxides and halides of Zn, Cd, Ga, In, Ge, Sn or Sb, HSE06's gap was nearly always narrower than the measured one, by 0.55 eV on average."}, "notes": ["The change that spin–orbit coupling makes to the gap is from HSE06 made self-consistent with it."], "values": {"band_gap_eV": 1.54, "gap_type": "direct", "valence_top_at": "Γ", "conduction_bottom_at": "Γ", "least_direct_gap_eV": 1.54, "band_gap_with_spin_orbit_eV": 1.51, "least_direct_gap_with_spin_orbit_eV": 1.51}, "structure": {"cell": {"a": 6.877, "b": 4.302, "c": 7.041, "beta": 93.56}, "sites": [["Zn", "1a", 0, 0, 0], ["Zn", "1a", 0.4633, 0, 0.7445], ["Zn", "1b", 0.5281, 0.5, 0.2088], ["Sb", "1a", 0.643, 0, 0.068], ["Br", "1a", 0.1124, 0, 0.679], ["Br", "1b", 0.1513, 0.5, 0.163], ["Br", "1b", 0.5715, 0.5, 0.5669]], "relaxed_in": "r²SCAN+rVV10", "starting_structure": "a calculated one, made by putting other elements into a structure from the Materials Project or the Crystallography Open Database and relaxing it with the learned potential PET-OMat"}, "ground_state": {"method": "r²SCAN+rVV10", "program": "dft", "energy_above_hull_meV_per_atom": 47, "band_gap_eV": 1.06, "band_gap_with_spin_orbit_eV": 1.04, "magnetic_order": "none"}, "run_times": {"this_property": ["HSE06 single point with band energies (7 atoms, 80 k-points, bands at 2 k-points): 26 s on 16 vCPUs (Intel Xeon).", "HSE06 single point (7 atoms, 18 k-points): 5 s on 16 vCPUs (AMD EPYC).", "HSE06+SOC single point (7 atoms, 18 k-points): 47 s on 16 vCPUs (Intel Xeon).", "Together these used 21 vCPU-minutes."]}}